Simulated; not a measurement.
{"formula": "Ba(SH)2", "space_group": "Pnma", "property": "spin–orbit splittings at the band edges", "method": {"name": "r²SCAN with spin–orbit coupling", "program": "dft", "known_error": "In our tests on 11 semiconductors with no atom heavier than tellurium, r²SCAN's split-off energies were typically 5% under the measured ones (in Carrier and Wei, arXiv:cond-mat/0403409), while its gaps are usually too narrow, and its spin splittings have had only one test against measurement (Sakano et al., arXiv:1205.3005)."}, "notes": ["The bands, and so the gap, were made self-consistent with spin–orbit coupling, with no atom moved.", "The crystal has an inversion, which with time reversal keeps every level twofold, so no band's spins are split.", "Coordinates of k are in the reciprocal axes of the conventional cell.", "The remaining notes are on the crystal's structure and ground state.", "The gap in r²SCAN is typically 20 to 30% too narrow, by our tests."], "structure": {"cell": {"a": 11.85, "b": 5.177, "c": 7.687}, "sites": [["Ba", "4c", 0.1605, 0.25, 0.1078], ["H", "4c", 0.4116, 0.25, 0.1849], ["H", "4c", 0.4814, 0.25, 0.8801], ["S", "4c", 0.3703, 0.25, 0.8459], ["S", "4c", 0.3879, 0.25, 0.357]], "relaxed_in": "r²SCAN", "starting_structure": "a guess, made by putting other elements into another crystal's structure, and relaxing or resizing it with learned potentials"}, "values": {"r²SCAN_gap_without_the_coupling_eV": 3.72, "r²SCAN_gap_with_the_coupling_eV": 3.72, "valence_top_at": "near k = (0, 0, 0.42)", "conduction_bottom_at": "near k = (0, 0.21, 0)", "valence_spin_splitting_meV": 0, "valence_spin_splitting_coefficient_α_eV_Å": 0, "conduction_spin_splitting_meV": 0, "conduction_spin_splitting_coefficient_α_eV_Å": 0}, "ground_state": {"method": "r²SCAN", "program": "dft", "energy_above_hull_meV_per_atom": 14, "magnetic_order": "none"}, "notes_on_the_results": {"notes": ["Without the coupling, neither edge is a threefold level that lies clear of the other bands, so no split-off energy is given.", "The remaining notes are on the crystal's structure and ground state.", "The crystal lies 14 meV per atom above another structure of this formula, one from our own calculations in space group P2_1/c."]}, "run_times": {"this_property": ["r²SCAN+SOC single point with band energies (20 atoms, 24 k-points, with a search for the band edges over many further k-points): 17 s on 16 vCPUs (Intel Xeon)."]}}